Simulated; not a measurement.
{"formula": "KNa2Pu2O7", "space_group": "Cmcm", "property": "refractive index and optical absorption", "method": {"name": "r²SCAN by independent particles, moved to HSE06's gap, without excitons, local fields, phonons or spin–orbit coupling", "program": "dft", "known_error": "We have no test on magnets, and in our tests on 54 other crystals with direct gaps over 1.2 eV, it missed the refractive index measured below the gap by 3% on average."}, "notes": ["Spin–orbit coupling, which is left out, splits a partly filled f shell, and may change the gap and this spectrum markedly.", "The onsets share the error of HSE06's gap. We have no test on such magnets, and in our tests on four magnetic dioxides of actinides HSE06 missed the measured gap by 0.3 eV on average.", "Coordinates of k are in the reciprocal axes of the conventional cell.", "The remaining notes are on the crystal's structure and ground state.", "A partly filled 5f shell has several states in r²SCAN, and a calculation can end in one that is up to 0.1 eV per atom above the lowest, with another gap and another ranking of the magnetic orders. An order of the 5f electrons can distort a crystal far more here than it really does: in our tests it strained a cubic one by 3.5%.", "r²SCAN puts the filled 5f levels of plutonium too high and the empty ones too low, so the real gap may be much wider than r²SCAN's, as it was by 1.5 to 2 eV in our tests of three dioxides.", "With spin–orbit coupling a gap in r²SCAN is usually too narrow, so it needn't be nearer the real one than the gap without.", "r²SCAN can choose the wrong magnetic order, or give one to a crystal that really has none."], "caution": "Some of these results are doubtful; see the notes after them.", "values": {"refractive_index_at_long_wavelengths": 2.2, "electronic_permittivity": 4.84, "refractive_index_at_589_nm": 2.51, "refractive_index_at_589_nm_by_polarisation": {"along a": 2.74, "along b": 2.2, "along c": 2.55}, "birefringence_at_long_wavelengths": 0.224, "birefringence_at_589_nm": 0.536, "abbe_number": null, "onset_of_direct_absorption_at_1_per_μm_eV": 2.32, "onset_above_band_gap_eV": 0.11, "onset_of_direct_absorption_at_10_per_μm_eV": 2.49, "direct_absorption_at_589_nm_per_μm": 0, "efficiency_of_an_ideal_solar_cell_0.5_μm_thick_by_direct_absorption_percent": 16.0}, "structure": {"cell": {"a": 6.079, "b": 19.488, "c": 6.089}, "sites": [["K", "4c", 0, 0.2493, 0.25], ["Na", "8e", 0.2438, 0, 0], ["Pu", "4c", 0, 0.641, 0.25], ["Pu", "4c", 0, 0.8602, 0.25], ["O", "4c", 0, 0.5431, 0.25], ["O", "4c", 0, 0.7395, 0.25], ["O", "4c", 0, 0.9642, 0.25], ["O", "16h", 0.2357, 0.1425, 0.513]], "relaxed_in": "r²SCAN", "starting_structure": "a calculated one from the Alexandria database"}, "ground_state": {"method": "r²SCAN", "program": "dft", "energy_above_hull_meV_per_atom": 81, "magnetic_order": "ferromagnetic", "kind_of_order_is_decided_in_this_method": false}, "notes_on_the_results": {"notes": ["Every transition is moved up by 1.60 eV, which makes the least direct gap 2.20 eV, as in HSE06. That is also its band gap.", "The transition across r²SCAN's least direct gap, at a point near k = (0, 1, 0.24), is forbidden or nearly so: its Kane energy 2|p|²/m is under 0.01 eV. No transition at that point up to 3.0 eV higher has a mean Kane energy of 1 eV.", "Some polarisation reaches 1 per μm at 2.27 eV, and at 2.46 eV all of them do, a spread of 0.19 eV. By axis, it is first reached at 2.27 eV along a, 2.46 eV along b and 2.40 eV along c.", "Up to 9 eV, the mean ε₂, smoothed by 0.1 eV, has peaks of 4.6 at 2.9 eV, 2.1 at 4.0 eV, 4.5 at 6.5 eV and 4.1 at 8.0 eV.", "The mean index rises by 0.4480 from 656 to 486 nm, for an Abbe number of 3.4, which doesn't count, since the crystal absorbs at or near those wavelengths.", "Sunlight (AM1.5G) offers 10.5 mA/cm² above the band gap of 2.20 eV, of which a film 500 nm thick on a mirror, with no reflection at its front, absorbs 9.2. With only the radiative loss of a perfect absorber with that gap, a film's efficiency would be 16.0%. That is as uncertain as the absorption near the edge.", "The shift exceeds the gap that it corrects, so the strength of the absorption near the edge is uncertain. Where that absorption is strong, the index is uncertain too, even at long wavelengths. In a magnet one shift for all transitions is crude, and those within an ion's own shell, which colour many such crystals, are missing. With Pu, spin–orbit coupling could lower the edge by anything from almost nothing to about 1.2 eV, and no value from this spectrum is corrected for that. If p, d or f levels of Pu form a band edge, spin–orbit coupling mixes them, which can brighten a weak or forbidden transition, though not one that parity forbids, and can shrink the spread between polarisations. r²SCAN misplaces the f levels of Pu, so the transitions from or to them are unreliable.", "The remaining notes are on the crystal's structure and ground state.", "The crystal's relaxation began in space group I4/mmm with 12 atoms in the primitive cell, and didn't keep that symmetry.", "The ground state's moments on plutonium are the spins alone, without the orbital moments that spin–orbit coupling brings. The real moments on plutonium, and their order, may be quite different, or they may vanish.", "The magnetic order is undecided, since an order that lay near or below parallel spins in rougher runs has no final run on this structure."]}, "run_times": {"this_property": ["HSE06 single point with band energies (24 atoms, 36 k-points, bands at 6 k-points, spin-polarised): 9.6 min on 16 vCPUs (AMD EPYC).", "HSE06 single point with band energies (24 atoms, 36 k-points, bands at 6 k-points, spin-polarised): 36 min on 32 vCPUs (AMD EPYC).", "PBEsol+U single point, 2 runs (24 atoms, 15 k-points, spin-polarised): 20 s to 1.7 min each on 4 vCPUs (AMD EPYC).", "PBEsol+U search for the lowest filling of the orbitals (24 atoms, 15 k-points, spin-polarised, light settings): 4.6 min on 4 vCPUs (AMD EPYC).", "r²SCAN single point with independent-particle optics, 2 runs (24 atoms, 120 k-points, spin-polarised): 1.7 min (1 k-point for the optics, 80 empty bands) and 11 min (124 empty bands, k·p interpolation between the k-points) on 16 vCPUs (AMD EPYC).", "Together these used 26 vCPU-hours."]}}